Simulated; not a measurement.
{"formula": "MnTa2NbS8", "space_group": "Pmm2", "property": "magnetic ground state among collinear orders", "method": {"name": "r²SCAN+rVV10", "program": "dft", "known_error": "On metals of V to Ni other than oxides and halides in our tests, it told rightly whether a magnet has a net moment or is an antiferromagnet in 82 of 96, made strong magnets' net moments 14% too large on average, and gave moments to 13 of 22 that have no magnetic order. Its competing phases and elements may have used any of our builds. Put on one zero, their energies agreed within 0.13 meV per atom in nine of ten, but about one magnetic run in fifty ended in another state."}, "notes": ["The moments are spins alone, and a site's is that within a sphere whose radius is about 0.4 of its atom's shortest bond.", "A label such as S1 counts that element's sites, in the structure's order.", "The values with spin–orbit coupling rest on a further run, with no atom moved and the spins started along c. All the others leave it out.", "Plain r²SCAN's moments in the antiferromagnetic metals that we tested were about right where the measured ones are large, but 1 to 2 μB too high where those are about 2 μB or less. Plain r²SCAN also gives moments, small or large, to many metals that have no magnetic order.", "Without a U, r²SCAN+rVV10 can turn an insulating sulfide or selenide with moments into a metal, as r²SCAN did GaV₄S₈ in our tests, though most such metals had no gap in HSE06 either."], "caution": "Some of these results are doubtful; see the notes after them.", "structure": {"cell": {"a": 3.304, "b": 12.213, "c": 5.684}, "sites": [["Mn", "1a", 0, 0, 0], ["Ta", "1c", 0.5, 0, 0.5139], ["Ta", "1d", 0.5, 0.5, 0.8258], ["Nb", "1b", 0, 0.5, 0.3408], ["S", "2g", 0, 0.123, 0.3305], ["S", "2g", 0, 0.3737, 0.9999], ["S", "2h", 0.5, 0.12, 0.8547], ["S", "2h", 0.5, 0.3701, 0.5001]], "relaxed_in": "r²SCAN+rVV10", "starting_structure": "a calculated one, made by putting other elements into a structure from the Materials Project or the Crystallography Open Database and relaxing it with the learned potential PET-OMat"}, "values": {"magnetic_order": "antiferromagnetic", "kind_of_order_is_decided_in_this_method": false, "net_moment_μB_per_formula_unit": 0.0, "site_moments_μB": {"Mn": [2.52, -2.52], "S1": [0.07, -0.07]}, "with_spin_orbit": {"sizes_of_spin_moments_μB": {"Mn": 2.52, "Nb": 0.06}, "net_spin_moment_μB_per_formula_unit": 0.0}, "without_it_on_the_same_k_points": {"sizes_of_spin_moments_μB": {"Mn": 2.51, "Nb": 0.17}, "net_spin_moment_μB_per_formula_unit": 0.43}, "list_of_orders": [{"order": "spins opposed in all of the Mn–Mn pairs at 3.33 Å, all at 5.69 Å and half of the Mn–Nb pairs at 6.40 Å (0.2 to 0.5 μB on Nb)", "energy_meV_per_magnetic_atom": -70}, {"order": "the ground state's order (spins opposed in all of the Mn–Mn pairs at 3.33 Å and none at 5.69 Å)", "energy_meV_per_magnetic_atom": -48}, {"order": "spins opposed in all of the Mn–Mn pairs at 3.33 Å and all at 5.69 Å", "energy_meV_per_magnetic_atom": -31}, {"order": "parallel spins (0.4 μB on Nb)", "energy_meV_per_magnetic_atom": 0}, {"order": "Mn opposed to Nb (spins opposed in none of the Mn–Mn pairs at 3.33 Å, none at 5.69 Å and all of the Mn–Nb pairs at 6.40 Å) (0.4 μB on Nb)", "energy_meV_per_magnetic_atom": 12.4}]}, "ground_state": {"method": "r²SCAN+rVV10", "program": "dft", "energy_above_hull_meV_per_atom": 69}, "notes_on_the_results": {"notes": ["By their coarse meshes of k-points, the list's energies can be several meV off.", "The magnetic order is undecided, since the lowest states are too close to rank with confidence. One of them has a net moment of 1.6 μB per formula unit, and the values are for another. Spins are opposed in all of the Mn–Mn pairs at 3.30 Å. The spins form alternating (100) layers, 3.3 Å apart.", "This is the lowest state found from 19 collinear starts. The list's distances and energies, per Mn, are from rougher runs with fewer k-points, on the structure relaxed from parallel spins. With the two compared states relaxed and with the full k-points, this state lies 76 meV per Mn below parallel spins. The order that is lowest in the list ends 3.0 meV per Mn above this one. The list leaves out further states, from −9.1 up."]}}